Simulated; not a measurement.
{"formula": "AgAuO2", "space_group": "Pmna", "property": "Bader charges", "method": {"name": "r²SCAN, with Bader's analysis of the density", "program": "our DFT code", "known_error": "In our tests on over 100 crystals, our DFT code's and VASP's mean charges of an element differed by 0.01 e in the median, and by about 0.3 e at most, in perchlorates, where our DFT code's match a calculation with all the electrons."}, "notes": ["A Bader charge is not an oxidation state: in a salt it's usually smaller, and in an alloy it also counts how the atoms share the space.", "Our own script averages the atoms' charges, and gives any maximum of the density on a bond between two like atoms of a non-metal or metalloid to those atoms.", "The values leave out spin–orbit coupling.", "The remaining notes are on the crystal's structure and ground state.", "r²SCAN puts Cu's and Ag's filled d levels too high, so such a compound's gap is typically 0.8 to 1.5 eV too narrow, and can close."], "caution": "The crystal's structure or ground state is in some doubt; see the notes after the results.", "values": {"mean_charges_e": {"Ag": 0.67, "Au": 1.14, "O": -0.9}, "mean_basin_volumes_Å3": {"Ag": 19.2, "Au": 17.4, "O": 11.0}}, "structure": {"cell": {"a": 5.416, "b": 5.383, "c": 4.022}, "sites": [["Ag", "2a", 0, 0, 0], ["Au", "2c", 0.5, 0.5, 0], ["O", "4g", 0.25, 0.2986, 0.25]], "relaxed_in": "r²SCAN", "starting_structure": "a calculated one from the Alexandria database"}, "ground_state": {"method": "r²SCAN", "program": "our DFT code", "energy_above_hull_meV_per_atom": 13, "magnetic_order": "none"}, "notes_on_the_results": {"notes": ["The remaining notes are on the crystal's structure and ground state.", "The crystal lies 13 meV per atom above another structure of this formula, one from the Materials Project in space group P2_1/c."]}, "run_times": {"this_property": ["Our DFT code, r²SCAN single point with Bader charges (8 atoms, 300 k-points): 11 s on 4 vCPUs (AMD EPYC)."]}}